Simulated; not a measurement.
{"formula": "CoGa2GeO6", "space_group": "C2/c", "property": "electric field gradients and quadrupole couplings", "method": {"name": "r²SCAN+U (U = 2.3 eV on Co)", "program": "dft", "known_error": "In our tests on 74 crystals, none a known magnet or with a U, 83 quadrupole couplings lay typically 10% from the measured ones, but small ones can be far off, and in four salts with nearly degenerate d orbitals Fe's Mössbauer splittings were mostly 1.6 to 3 times too large."}, "notes": ["The gradients are for atoms at rest. Vzz is the tensor's principal value of largest size. A coupling is the size of eQVzz/h, for the isotope's tabulated quadrupole moment Q (Stone, IAEA, INDC(NDS)-0833, 2021). A site's number counts its element's sites in the structure's order.", "The gradients are those of the magnetic state, whose order, uneven filling of the orbitals or slight distortion can give a site a gradient or an asymmetry that the structure's symmetry forbids. Where it makes a site's atoms differ, the largest is given. An NQR line leaves out the hyperfine field of that order, which would split it.", "The remaining notes are on the crystal's structure and ground state.", "In our tests on oxides, the gap in r²SCAN with a U missed measured ones by 0.5 eV on average, and was about as often too wide as too narrow.", "r²SCAN+U can choose the wrong magnetic order, or give one to a crystal that really has none."], "caution": "Some of these results are doubtful; see the notes after them.", "values": {"sites": {"Co": {"Vzz_1e21_V_per_m2": 10.6, "asymmetry": 0.45, "isotope": "59Co", "quadrupole_coupling_size_MHz": 107, "highest_NQR_line_MHz": 22.6}, "Ga": {"Vzz_1e21_V_per_m2": -5.51, "asymmetry": 0.7, "Vzz_axis": "at 27° to its shortest bond (to O)", "isotope": "69Ga", "quadrupole_coupling_size_MHz": 22.8, "highest_NQR_line_MHz": 12.3}, "Ge": {"Vzz_1e21_V_per_m2": -7.32, "asymmetry": 0.09, "isotope": "73Ge", "quadrupole_coupling_size_MHz": 34.7, "highest_NQR_line_MHz": 5.78}, "O1": {"Vzz_1e21_V_per_m2": 9.83, "asymmetry": 0.93, "isotope": "17O", "quadrupole_coupling_size_MHz": 6.08, "highest_NQR_line_MHz": 1.63}, "O2": {"Vzz_1e21_V_per_m2": 6.28, "asymmetry": 0.93, "isotope": "17O", "quadrupole_coupling_size_MHz": 3.89, "highest_NQR_line_MHz": 1.04}, "O3": {"Vzz_1e21_V_per_m2": -11.1, "asymmetry": 0.23, "isotope": "17O", "quadrupole_coupling_size_MHz": 6.85, "highest_NQR_line_MHz": 2.04}}}, "structure": {"cell": {"a": 9.339, "b": 8.837, "c": 5.157, "beta": 97.81}, "sites": [["Co", "4e", 0, 0.0871, 0.25], ["Ga", "8f", 0.1865, 0.4028, 0.2951], ["Ge", "4e", 0, 0.7348, 0.25], ["O", "8f", 0.1044, 0.2555, 0.0805], ["O", "8f", 0.1147, 0.1035, 0.6321], ["O", "8f", 0.129, 0.4136, 0.63]], "relaxed_in": "r²SCAN+U (U = 2.3 eV on Co)", "starting_structure": "a calculated one from the Alexandria database"}, "ground_state": {"method": "r²SCAN+U", "program": "dft", "energy_above_hull_meV_per_atom": 35, "magnetic_order": "antiferromagnetic"}, "notes_on_the_results": {"notes": ["By Löwdin's projections, Ga's p orbital along the axis of Vzz holds 0.44 electrons, and the two across it 0.41 each on average. These counts move charge from anions to cations, so they compare only between sites with like neighbours, and to about 0.03 electron. In our tests an imbalance of under 0.2 electron followed the gradient poorly.", "Where the asymmetry is near 1, Vzz's sign and axis say little.", "The remaining notes are on the crystal's structure and ground state.", "The electrons with a U may settle in several states, and this is the lowest that a search found in this cell."]}, "run_times": {"this_property": ["r²SCAN+U single point with electric field gradients (40 atoms, 96 k-points, spin-polarised): 75 s on 16 vCPUs (AMD EPYC).", "r²SCAN+U single point (40 atoms, 96 k-points, spin-polarised): 82 s on 16 vCPUs (AMD EPYC).", "Together these used 42 vCPU-minutes."]}}